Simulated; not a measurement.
{"material": "GaN with Y on 8.33% of the cation sites, as a (0001) film at -1% biaxial strain", "series": ["GaN with 4 X on cation sites, in a cell of 48 formula units, as a film at -1% strain: the element X changes", "Wurtzites with 4 Y on cation sites, in a cell of 48 formula units, as a film at -1% strain: the host changes", "GaN with 4 Y on cation sites, in a cell of 48 formula units, as a film: the strain changes", "GaN with n Y on cation sites, in a cell of 48 formula units, as a film at -1% strain: the number n changes"], "method": "Plane-wave PAW DFT in our DFT code, with static nuclei, in a neutral periodic cell of 48 formula units, Ga44Y4N48. Structures were searched with the learned potential PET-MAD, which also proposed the steps, and relaxed on r²SCAN+rVV10's forces at the k-point (¼, ¼, ¼). Values in r²SCAN, PBEsol and LDA are each relaxed again in that functional, on its own lattice, and HSE06's are single points on the r²SCAN+rVV10 structures. Energies, gaps and charges are taken on four k-points that include Γ, after a search for lower electronic states, which also tries spin in the main method, and in the others if the gap is narrow. A gap is between the last filled and the first empty level there, a defect's included. The smooth cutoff is centred at 570 eV, or 510 eV in HSE06. The film is a bulk cell with no surfaces, whose plane is held at this strain from the same composition's stress-free wurtzite phase (positive is tensile). Its height is free. The cations are in one fixed quasi-random arrangement. Coordinations are Hoppe's effective ones, with their weighted bond lengths. The dopants' and vacancies' sites aren't searched again in the reversed state, so it can differ in energy. Uniform reversal is a climbing elastic band on which the columns of atoms along c are held in step. The atoms are otherwise free. A barrier is its top over the starting state. That top wasn't tested for a second unstable direction, so a lower way may lie beside it. The polarisation is half the charge that a reversal moves along c, by Berry phases. Those phases, and the images' and the reversed state's energies, are at (¼, ¼, ¼). The steepest slope is the field along c at which the band's own path would run downhill throughout. Nothing is relaxed in a field, so it only estimates the intrinsic coercive field. Real films switch by nuclei and moving walls, at lower fields. The free path holds no atoms, and its barrier depends on the cell's size. It was searched with PET-MAD, on which its way between the saddles rests. The other methods have only the saddle that is highest in the main one.", "known_errors": ["The checks against measurements give mean differences, for r²SCAN+rVV10 unless another method is named. Our marks were set beforehand. A value's is in brackets, and changes between compositions or stresses have to be within 50% of their size, with 80% going the right way.", "The polarisation, against the remanent one of AlScN, AlBN, AlYN, AlGdN, GaScN and ZnMgO films: 7% off on 15 values (mark 10%); the changes are 37% off; 6 of 6 go the right way. This met our marks.", "The steepest slope of a uniform reversal's energy against its polarisation, in stress-free cells, against alloy films' coercive fields: 4.0 times as large on 9 values (mark 50%). This missed our marks. In clamped AlScN it's 6 times. Films switch by nuclei and moving walls.", "That slope's relative changes, against those of coercive fields: the changes are 39% off; 12 of 14 go the right way. This met our marks.", "Barriers have no measured values. Other dopants weren't checked, nor the effects of vacancies.", "VASP's r²SCAN+rVV10 differs by 1% on 6 barriers (of 228 meV per formula unit on average).", "In undoped crystals, on 24 barriers (of 409 meV per formula unit on average), the differences from the RPA are 3% for r²SCAN+rVV10, 4% for r²SCAN, 8% for PBEsol, 4% for LDA and 2% for HSE06.", "The free path is searched twice, the second time harder, and the lower sound one is kept. ", "Our DFT code warns that the Berry phases' mesh is coarse, but 2×2×4 k-points changed 7 polarisations by 0.2% at most.", "Another quasi-random arrangement of the dopants changed 12 uniform barriers by 4% on average, and 19 meV per formula unit at most."], "starting_state": {"r²SCAN+rVV10": {"a_A": 3.199, "c_A": 5.245, "c_over_a": 1.639, "mean_u": 0.3763, "least_and_most_buckling_of_a_column_A": [0.51, 0.7], "volume_per_cation_site_A3": 23.25, "by_element": {"Ga": {"coordination": 4.0, "bond_A": 1.943, "bader_charge_e": 1.66}, "Y": {"coordination": 4.0, "bond_A": 2.189, "bader_charge_e": 1.99}, "N": {"coordination": 3.9, "bond_A": 1.951, "bader_charge_e": -1.68}}, "mean_stress_in_the_plane_GPa": -4.0}, "gap_eV": {"r²SCAN+rVV10": 2.43, "HSE06": 3.3}}, "uniform_reversal": {"by the layered hexagonal structure": {"motion": "Each buckled layer flattens, and buckles the other way.", "barrier_meV_per_formula_unit": {"r²SCAN+rVV10": 555.1, "r²SCAN": 540.3, "PBEsol": 525.6, "LDA": 554.6, "HSE06": 548.2}, "polarisation_uC_per_cm2": {"r²SCAN+rVV10": 131.6, "r²SCAN": 130.9, "PBEsol": 131.4, "LDA": 134.1}, "steepest_slope_as_a_field_there_and_back_MV_per_cm": {"r²SCAN+rVV10": [44.8, 44.8], "r²SCAN": [43.3, 43.5], "PBEsol": [42.6, 42.6], "LDA": [45.5, 45.5]}, "reversed_state's_energy_meV_per_formula_unit": {"r²SCAN+rVV10": 0.4, "r²SCAN": 0.4, "PBEsol": 0.3, "LDA": 0.3}, "r²SCAN+rVV10": {"anions'_mean_travel_against_the_cations_A": 1.298, "effective_charge_of_an_anion_over_that_travel_e": -2.94, "images": {"charge_switched_uC_per_cm2": [0.0, 2.0, 13.4, 34.9, 62.6, 95.7, 131.8, 168.1, 201.5, 229.7, 250.4, 261.3, 263.3], "energy_meV_per_formula_unit": [0.0, 3.8, 42.2, 165.4, 340.3, 494.9, 555.8, 494.2, 336.5, 157.4, 40.8, 4.2, 0.4], "largest_force_left_eV_per_A": 0.07}}, "top": {"r²SCAN+rVV10": {"a_A": 3.199, "c_A": 5.284, "c_over_a": 1.652, "mean_u": 0.5003, "least_and_most_buckling_of_a_column_A": [-0.01, 0.01], "volume_per_cation_site_A3": 23.42, "by_element": {"Ga": {"coordination": 3.1, "bond_A": 1.844, "bader_charge_e": 1.67}, "Y": {"coordination": 4.2, "bond_A": 2.181, "bader_charge_e": 2.01}, "N": {"coordination": 2.9, "bond_A": 1.847, "bader_charge_e": -1.7}}, "mean_stress_in_the_plane_GPa": -19.7}, "gap_eV": {"r²SCAN+rVV10": 2.34, "HSE06": 3.18}}}}, "lowest_free_path_found": {"search": "PET-MAD relaxed 10 paths, towards 1 reversed state. The one that was kept, by its r²SCAN+rVV10 top, began as the route by the layered hexagonal structure, taken by single columns. It has 20 high summits in PET-MAD, of which r²SCAN+rVV10 refined 1.", "barrier_meV_per_formula_unit": {"r²SCAN+rVV10": 104.4, "r²SCAN": 98.0, "PBEsol": 98.3, "LDA": 105.2, "HSE06": 95.7}, "r²SCAN+rVV10": {"barrier_eV_per_cell": 5.01, "barrier_over_the_lowest_uniform_one": 0.19, "columns_at_the_top": {"under a fifth of the way": 7, "on their way": 1, "over four fifths of the way": 16}}, "top": {"r²SCAN+rVV10": {"a_A": 3.199, "c_A": 5.355, "c_over_a": 1.674, "mean_u": 0.5459, "least_and_most_buckling_of_a_column_A": [-0.73, 0.76], "volume_per_cation_site_A3": 23.74, "by_element": {"Ga": {"coordination": 3.9, "bond_A": 1.935, "bader_charge_e": 1.66}, "Y": {"coordination": 4.0, "bond_A": 2.203, "bader_charge_e": 2.0}, "N": {"coordination": 3.8, "bond_A": 1.943, "bader_charge_e": -1.69}}, "mean_stress_in_the_plane_GPa": -5.1}, "gap_eV": {"r²SCAN+rVV10": 2.26, "HSE06": 3.11}}}, "changes": {"from": "GaN with Y on 8.33% of the cation sites, as a (0001) film at 0% biaxial strain", "the barrier to uniform reversal by the layered hexagonal structure, in meV per formula unit": {"r²SCAN+rVV10": 47.2, "r²SCAN": 41.1, "PBEsol": 44.6, "LDA": 48.7, "HSE06": 42.6, "methods_agree_on_the_sign": "yes"}, "the barrier on the lowest free path found, in meV per formula unit": {"r²SCAN+rVV10": 2.5, "r²SCAN": 2.4, "PBEsol": 2.5, "LDA": 2.3, "HSE06": 2.6, "methods_agree_on_the_sign": "yes"}, "the polarisation that reverses by the layered hexagonal structure, in μC/cm²": {"r²SCAN+rVV10": 4.4, "r²SCAN": 4.3, "PBEsol": 4.4, "LDA": 4.6, "methods_agree_on_the_sign": "yes"}}, "r²SCAN+rVV10_structure_at_the_top_by_the_layered_hexagonal_structure": {"cell_A": [[9.598, 0.0, 0.0], [0.0, 11.083, 0.0], [0.0, 0.0, 10.568]], "fractional_positions": {"Ga": "0.0010 0.9995 0.9754; 0.1677 0.2518 0.9818; 0.0013 0.1671 0.2054; 0.1638 0.4203 0.2150; 0.9918 0.0035 0.4587; 0.1582 0.2508 0.4539; 0.0008 0.1695 0.7351; 0.1619 0.4149 0.7114; 0.0027 0.5010 0.9745; 0.1649 0.7506 0.9675; 0.0017 0.6676 0.2154; 0.1655 0.9135 0.2054; 0.9899 0.4984 0.4654; 0.1550 0.7517 0.4661; 0.9992 0.6639 0.7293; 0.1602 0.9165 0.7181; 0.3327 0.9991 0.9677; 0.4984 0.2466 0.9663; 0.3309 0.1668 0.2152; 0.4973 0.4082 0.2198; 0.5078 0.2479 0.4739; 0.3270 0.1597 0.7228; 0.3320 0.4985 0.9625; 0.5005 0.7515 0.9568; 0.3305 0.6674 0.2022; 0.4979 0.9238 0.2179; 0.5092 0.7526 0.4799; 0.3275 0.6727 0.7305; 0.5005 0.9163 0.7235; 0.6679 0.9974 0.9530; 0.8335 0.2465 0.9741; 0.6665 0.1638 0.2032; 0.8342 0.4091 0.1947; 0.6762 0.0041 0.4878; 0.8337 0.2493 0.4654; 0.6732 0.1606 0.7327; 0.8406 0.4151 0.7487; 0.6657 0.5008 0.9693; 0.8340 0.7516 0.9708; 0.8363 0.9229 0.2248; 0.6757 0.4984 0.4750; 0.8375 0.7507 0.4787; 0.6743 0.6734 0.7245; 0.8411 0.9167 0.7185", "Y": "0.3303 0.9956 0.4672; 0.5044 0.4143 0.7215; 0.3286 0.5081 0.4633; 0.6672 0.6674 0.2216", "N": "0.9999 0.0036 0.1955; 0.1657 0.2508 0.2057; 0.9984 0.1651 0.4803; 0.1417 0.4111 0.4301; 0.0027 0.0034 0.7389; 0.1684 0.2521 0.7301; 0.0013 0.1680 0.9605; 0.1702 0.4186 0.9978; 0.9936 0.5034 0.1970; 0.1650 0.7451 0.1905; 0.0011 0.6594 0.4920; 0.1378 0.9084 0.4297; 0.0044 0.4975 0.7431; 0.1615 0.7551 0.7434; 0.9959 0.6675 0.9530; 0.1698 0.9173 0.9944; 0.3310 0.0022 0.2347; 0.4973 0.2453 0.2015; 0.3322 0.1885 0.4673; 0.5191 0.4109 0.4916; 0.3269 0.9940 0.7008; 0.5002 0.2236 0.7377; 0.3307 0.1637 0.9709; 0.4965 0.4151 0.9482; 0.3380 0.5022 0.2348; 0.4806 0.7640 0.1989; 0.3321 0.6995 0.4782; 0.5250 0.9119 0.5017; 0.3136 0.5107 0.6937; 0.5028 0.7462 0.7378; 0.3334 0.6639 0.9562; 0.4968 0.9191 0.9399; 0.6669 0.9969 0.2073; 0.8353 0.2453 0.2201; 0.6695 0.1644 0.4542; 0.8326 0.4130 0.4729; 0.6731 0.9961 0.7340; 0.8321 0.2508 0.7199; 0.6674 0.1640 0.9820; 0.8352 0.4130 0.9707; 0.6630 0.4782 0.1894; 0.8561 0.7630 0.2550; 0.6684 0.6624 0.4567; 0.8352 0.9181 0.4851; 0.6895 0.5140 0.7541; 0.8377 0.7521 0.6945; 0.6683 0.6705 0.9888; 0.8351 0.9148 0.9586"}}, "run_times": ["one route's r²SCAN+rVV10 relaxations and elastic bands in our DFT code, with starts and steps from PET-MAD (96 atoms): 845 s on 8 vCPUs (AMD EPYC).", "a search for paths with PET-MAD, and its r²SCAN+rVV10 saddles in our DFT code, 2 runs (96 atoms): 1,704 to 4,428 s each on 16 vCPUs (AMD EPYC, Intel Xeon).", "r²SCAN+rVV10 single points in our DFT code, with a search for lower electronic states and Bader charges (96 atoms): 1,093 s on 8 vCPUs (Intel Xeon).", "the phases, bands and saddle relaxed again in r²SCAN, in our DFT code, with steps from PET-MAD (96 atoms): 1,229 s on 8 vCPUs (Intel Xeon).", "r²SCAN single points in our DFT code, with a search for lower electronic states (96 atoms): 733 s on 8 vCPUs (Intel Xeon).", "the phases, bands and saddle relaxed again in PBEsol, in our DFT code, with steps from PET-MAD (96 atoms): 1,042 s on 8 vCPUs (Intel Xeon).", "PBEsol single points in our DFT code, with a search for lower electronic states (96 atoms): 67 s on 8 vCPUs (AMD EPYC).", "the phases, bands and saddle relaxed again in LDA, in our DFT code, with steps from PET-MAD (96 atoms): 1,278 s on 8 vCPUs (Intel Xeon).", "LDA single points in our DFT code, with a search for lower electronic states (96 atoms): 147 s on 8 vCPUs (Intel Xeon).", "HSE06 single points in our DFT code, with a search for lower electronic states (96 atoms): 989 s on 16 vCPUs (AMD EPYC).", "r²SCAN+rVV10 single points in our DFT code, with a search for lower electronic states and Berry phases (96 atoms): 986 s on 8 vCPUs (Intel Xeon).", "r²SCAN single points in our DFT code, with a search for lower electronic states and Berry phases (96 atoms): 488 s on 8 vCPUs (AMD EPYC).", "PBEsol single points in our DFT code, with a search for lower electronic states and Berry phases (96 atoms): 113 s on 8 vCPUs (AMD EPYC).", "LDA single points in our DFT code, with a search for lower electronic states and Berry phases (96 atoms): 222 s on 8 vCPUs (Intel Xeon)."]}